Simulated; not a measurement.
{"formula": "BaTiO3", "space_group": "P4mm", "property": "the elastic constants, and the bulk, shear and Young's moduli, in a hybrid", "method": {"name": "small strains in a hybrid, starting from the crystal as relaxed in r²SCAN0", "program": "dft", "run_in": "r²SCAN0", "as_run": ["There are no elastic constants in r²SCAN0. A strained cell's energy doesn't fit a stress that is linear in the strain, as happens near an instability. That was in r²SCAN at the hybrid's lattice, where the cells are first relaxed, so none was run in the hybrid."], "in_general": "The crystal is strained slightly along each independent direction, in the hybrid that relaxed it and its own magnetic order. Each cell's atoms are relaxed on a coarse k-mesh, and r²SCAN's change of stress on a fine one corrects for that, except in a magnetic or correlated insulator, or where a strain nearly closes r²SCAN's gap. The moduli are Hill's means at 0 K. The DFT code relaxes the crystal and each strained cell's atoms, and gives the stresses. Our own scripts combine them and fit the constants."}, "structure": {"cell": {"a": 3.946, "c": 4.09}, "sites": [["Ba", "1a", 0, 0, 0], ["Ti", "1b", 0.5, 0.5, 0.4811], ["O", "1b", 0.5, 0.5, 0.0406], ["O", "2c", 0.5, 0, 0.5216]], "relaxed_in": "r²SCAN0", "starting_structure": "a measured one from the Crystallography Open Database"}, "values": {"bulk_modulus_in_GPa": null, "shear_modulus_in_GPa": null, "Young's_modulus_in_GPa": null}, "notes_on_the_results": {"notes": ["There are no elastic constants in r²SCAN0. A strained cell's energy doesn't fit a stress that is linear in the strain, as happens near an instability. That was in r²SCAN at the hybrid's lattice, where the cells are first relaxed, so none was run in the hybrid."]}, "run_times": {"this_calculation": ["r²SCAN relaxation in a fixed cell for the elastic constants, 5 runs (5 atoms, 288 k-points): from 7 s (5 steps) to 16 s (7 steps) on 4 vCPUs (AMD EPYC), summing to 57 s."]}}